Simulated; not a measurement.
{"formula": "CsRb2PaO4", "space_group": "C2/m", "property": "Bader charges", "method": {"name": "r²SCAN, with Bader's analysis of the density", "program": "our DFT code", "known_error": "In our tests on over 100 crystals, our DFT code's and VASP's mean charges of an element differed by 0.01 e in the median, and by about 0.3 e at most, in perchlorates, where our DFT code's match a calculation with all the electrons."}, "notes": ["Sites are numbered by element in the order of the structure's list, and are given only where an element's atoms differ by 0.05 e or more.", "A Bader charge is not an oxidation state: in a salt it's usually smaller, and in an alloy it also counts how the atoms share the space.", "Our own script averages the atoms' charges, and gives any maximum of the density on a bond between two like atoms of a non-metal or metalloid to those atoms.", "The values leave out spin–orbit coupling.", "The remaining notes are on the crystal's structure and ground state.", "Few compounds of Pa have been made, so a missing competing phase is likelier than usual.", "Where empty 5f levels set the gap, that in r²SCAN can be far narrower than a hybrid functional's, and we haven't tested it against measurement.", "With spin–orbit coupling a gap in r²SCAN is usually too narrow, so it needn't be nearer the real one than the gap without."], "values": {"mean_charges_e": {"Cs": 0.81, "Rb": 0.82, "Pa": 2.84, "O": -1.32}, "charges_of_unlike_sites_e": {"O1": -1.35, "O2": -1.3}, "mean_basin_volumes_Å3": {"Cs": 32.5, "Rb": 26.7, "Pa": 16.8, "O": 16.9}}, "structure": {"cell": {"a": 12.967, "b": 3.673, "c": 7.296, "beta": 101.66}, "sites": [["Cs", "2a", 0, 0, 0], ["Rb", "4i", 0.2541, 0, 0.7364], ["Pa", "2d", 0, 0.5, 0.5], ["O", "4i", 0.0902, 0, 0.4178], ["O", "4i", 0.4009, 0, 0.2423]], "relaxed_in": "r²SCAN", "starting_structure": "a calculated one from the Alexandria database"}, "ground_state": {"method": "r²SCAN", "program": "our DFT code", "energy_above_hull_meV_per_atom": 3, "magnetic_order": "none"}, "run_times": {"this_property": ["Our DFT code, r²SCAN single point with Bader charges (8 atoms, 240 k-points): 38 s on 4 vCPUs (Intel Xeon)."]}}